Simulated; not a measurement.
{"material": "amorphous Ti₈₈Nb₁₂ oxide", "nominal_atomic_percent": {"Nb": 3.92, "O": 67.32, "Ti": 28.76}, "how_its_cells_were_made": "The learned potential PET-MAD-S 1.6 cooled 6 melts of about 101 atoms (starting temperature 2700 to 3100 K) at 59 to 68 K/ps, with its pressure corrected to DFT's, to 45% of their starting temperature, and then to 300 K in a few ps. VASP, in r²SCAN+rVV10 without spin, then relaxed each glass's atoms and volume at 0 K. Springs kept the hot anions from pairing. So fast a quench leaves more disorder than a real glass has, and the composition may really crystallise or unmix.", "cells": 6, "density": {"method": "The volume that VASP's r²SCAN+rVV10 gave after the learned potential's quench.", "known_error": "It was 4% from the measured density (root mean square) in 45 oxide glasses and dense films.", "g_per_cm3": 4.01}, "thermal_conductivity": {"method": "Calculated by the harmonic theory of Allen and Feldman, in r²SCAN+rVV10 without spin, by our plane-wave PAW DFT code. That relaxed each cell's atoms again at its volume, to 0.003 eV/Å, and found its force constants by perturbation theory, at 500 eV and Γ. They were interpolated to 4×4×4 wavevectors, with the long-ranged forces of the Born charges. A mode's diffusivity sums its couplings to the others by the heat flux, and we gave that sum's delta function a Gaussian's standard deviation of 1.2 meV, which is four spacings of the lower half of the modes. The modes have Bose–Einstein statistics, and the structure is frozen at every temperature. Anharmonicity, the long free paths of sound waves, any electrons' heat and a film's interfaces are left out.", "known_error": "It usually reads low, and it failed its check on films. For about 55 bulk oxide glasses at room temperature, it gave a median 0.8 of the measured value, and 0.65 to 1.1 for eight in ten. About a quarter of those were measured as diffusivities, which we multiplied by our own heat capacities. For 19 oxide and nitride films the median was 0.8 too, but that range was 0.5 to 1.6, and it predicted the changes between one laboratory's films no better than assuming none. In–Zn and In–Ga–Zn oxides read 0.45 to 0.75, and no oxide of Hf or Zr could be checked. Other temperatures are nearly unchecked, and the cold values can be much lower still, as Si₃N₄'s was at 100 K.", "numerical_tests": "In tests on three to fourteen oxide cells each, other k-points, a higher cutoff or HSE06 moved the value at 300 K by under 2%. Twice the atoms moved Al₂O₃'s by 2%, and SiO₂'s by −1 ± 8%. VASP's force constants, with our own sum, agreed within 3% in two cells.", "cautions": ["Some of these results are doubtful; see the notes after them."], "at_300_k_w_per_m_k": 1.14, "its_standard_error_over_the_cells": 0.02, "by_cell_at_300_k_w_per_m_k": {"1": 1.14, "2": 1.14, "3": 1.19, "4": 1.17, "5": 1.14, "6": 1.05}, "thermal_diffusivity_at_300_k_mm2_per_s": 0.441, "by_temperature_w_per_m_k": {"100 K": 0.518, "150 K": 0.755, "200 K": 0.926, "250 K": 1.05, "300 K": 1.14, "400 K": 1.25, "500 K": 1.32, "600 K": 1.35}, "notes_on_the_results": {"cautions": ["In cell 6, some interpolated modes away from Γ are imaginary, and are left out.", "In cell 6, halving or doubling the Gaussian changes the value at 100 K by 10%."]}}, "minimum_thermal_conductivity": {"method": "Cahill and Pohl's formula, for comparison, with the speeds of sound from Voigt's averages of VASP's r²SCAN+rVV10 elastic constants. For those a learned potential proposed how the ions follow a strain.", "known_error": "For about 75 oxides and nitrides, the value at 300 K was a median 1.0 times the measured one, and 0.7 to 1.6 for eight in ten. Such cells' Young's moduli average about a fifth under the measured ones, so the speeds are probably a tenth low.", "longitudinal_and_transverse_speeds_km_per_s": [6.03, 3.19], "at_300_k_w_per_m_k": 1.1, "at_high_temperature_w_per_m_k": 1.3}, "thermodynamics": {"method": "Our harmonic sums over the same r²SCAN+rVV10 modes of our DFT code, at constant volume.", "known_error": "They weren't checked against measurements. They leave out anharmonicity, expansion, the glass transition and the configurational entropy.", "heat_capacity_j_per_g_k": {"100 K": 0.236, "150 K": 0.379, "200 K": 0.494, "250 K": 0.581, "300 K": 0.645, "400 K": 0.728, "500 K": 0.776, "600 K": 0.806}, "vibrational_entropy_at_300_k_j_per_k_and_mole_of_atoms": 17.5, "zero_point_energy_mev_per_atom": 74.1}, "vibrations": {"method": "Our sums over the same harmonic r²SCAN+rVV10 modes and Allen–Feldman diffusivities of our DFT code, with the cells pooled. A participation ratio is 1 where all atoms share a mode's energy equally.", "known_error": "They weren't checked against measurements. In four cells of various glasses, VASP's wavenumbers agreed within about 5 cm⁻¹ (root mean square). So small a cell describes the lowest band poorly, and overstates a localised mode's participation ratio.", "columns": ["per cent of the modes", "their mean diffusivity in mm²/s", "per cent of the conductivity at 300 K", "their mean participation ratio at Γ", "per cent of the infrared intensity at Γ, by the Born charges of every cell"], "by_wavenumber_per_cm": {"0 to 50": [1.0, 1.365, 4.2, 0.21, 0.1], "50 to 100": [4.5, 0.709, 9.8, 0.35, 0.8], "100 to 150": [7.3, 0.569, 12.5, 0.42, 1.6], "150 to 200": [8.6, 0.505, 12.8, 0.45, 3.3], "200 to 250": [9.2, 0.468, 12.2, 0.48, 6.0], "250 to 300": [8.7, 0.442, 10.4, 0.48, 8.7], "300 to 350": [8.1, 0.414, 8.6, 0.48, 8.8], "350 to 400": [7.3, 0.371, 6.5, 0.45, 9.0], "400 to 450": [7.1, 0.33, 5.2, 0.41, 10.3], "450 to 500": [7.0, 0.321, 4.6, 0.41, 11.5], "500 to 550": [6.6, 0.307, 3.8, 0.41, 9.8], "550 to 600": [5.7, 0.29, 2.8, 0.36, 8.8], "600 to 650": [5.0, 0.259, 2.0, 0.33, 7.6], "650 to 700": [2.9, 0.236, 1.0, 0.27, 4.4], "700 to 750": [2.0, 0.295, 0.7, 0.29, 2.0], "750 to 800": [2.3, 0.379, 1.0, 0.28, 2.1], "800 to 850": [2.5, 0.354, 0.9, 0.25, 2.1], "850 to 900": [2.1, 0.347, 0.6, 0.2, 1.5], "900 to 950": [1.5, 0.305, 0.3, 0.13, 1.3], "950 to 1000": [0.5, 0.172, 0.1, 0.09, 0.3]}}, "dielectric_response": {"method": "Perturbation theory in r²SCAN+rVV10 by our DFT code, on a shifted 2×2×2 mesh, with the ions' part from the harmonic modes at Γ. One soft mode can dominate that part in a cell, so these are medians over every cell.", "known_error": "These weren't themselves checked against measurements. In 356 oxide cells both constants were a median 2% above those of a method in VASP, whose static constant erred by about 25% against measured oxides. That one was 1.6 to 1.8 times too high for five of nine films with much La or Zr, and only 0.4 to 0.6 of the four highest measured constants, those of Nb₂O₅, SrTa₂O₆, LaLuO₃ and a bismuth borate.", "electronic_dielectric_constant": 5.56, "static_dielectric_constant": 32.4, "mean_born_charges_e": {"Nb": 6.67, "O": -2.68, "Ti": 5.35}}, "run_times": ["r²SCAN+rVV10 relaxation, perturbation theory with a field and Allen–Feldman sums in our DFT code, 6 runs (101 atoms): 475 to 571 s each on 16 vCPUs (AMD EPYC)."]}